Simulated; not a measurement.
{"formula": "Ag4Al3", "space_group": "C2/m", "property": "electric field gradients and quadrupole couplings", "method": {"name": "r²SCAN", "program": "dft", "known_error": "In our tests on 74 crystals, 83 quadrupole couplings of various elements lay typically 10% from the measured ones, and within 25% four times in five, though small ones can be far off."}, "notes": ["The gradients are for atoms at rest. Vzz is the tensor's principal value of largest size. A coupling is the size of eQVzz/h, for the isotope's tabulated quadrupole moment Q (Stone, IAEA, INDC(NDS)-0833, 2021). A site's number counts its element's sites in the structure's order."], "caution": "Some of these results are doubtful; see the notes after them.", "values": {"sites": {"Ag1": {"Vzz_1e21_V_per_m2": 1.93, "asymmetry": 0.27}, "Ag2": {"Vzz_1e21_V_per_m2": -1.95, "asymmetry": 0.32}, "Al1": {"Vzz_1e21_V_per_m2": -1.07, "asymmetry": 0.95, "Vzz_axis": "at 32° to its shortest bond (to Ag)", "isotope": "27Al", "quadrupole_coupling_size_MHz": 3.78, "highest_NQR_line_MHz": 1.01}, "Al2": {"Vzz_1e21_V_per_m2": -0.89, "asymmetry": 0.56, "Vzz_axis": "at 32° to its shortest bond (to Ag)", "isotope": "27Al", "quadrupole_coupling_size_MHz": 3.16, "highest_NQR_line_MHz": 0.899}}}, "structure": {"cell": {"a": 12.161, "b": 2.884, "c": 7.155, "beta": 113.46}, "sites": [["Ag", "4i", 0.132, 0, 0.4289], ["Ag", "4i", 0.2899, 0, 0.859], ["Al", "2a", 0, 0, 0], ["Al", "4i", 0.4226, 0, 0.2802]], "relaxed_in": "r²SCAN", "starting_structure": "a calculated one from the Alexandria database"}, "ground_state": {"method": "r²SCAN", "program": "dft", "energy_above_hull_meV_per_atom": 22, "magnetic_order": "none"}, "notes_on_the_results": {"notes": ["By Löwdin's projections, Al1's p orbital along the axis of Vzz holds 0.96 electrons, and the two across it 0.74 each on average; Al2's p orbital along the axis of Vzz holds 0.97 electrons, and the two across it 0.79 each on average. These counts move charge from anions to cations, so they compare only between sites with like neighbours, and to about 0.03 electron. In our tests such counts followed large changes of a gradient, but not always those of about 10%.", "At Ag1 and Ag2, a coarser mesh of k-points may change the gradient by up to a quarter, or by 0.04 × 10²¹ V/m² where it is small.", "Where the asymmetry is near 1, Vzz's sign and axis say little.", "The remaining notes are on the crystal's structure and ground state.", "Another structure of this formula, one from Alexandria in space group Immm, lies 10 meV per atom below the crystal."]}, "run_times": {"this_property": ["r²SCAN single point with electric field gradients, 2 runs (7 atoms): 14 s (3,600 k-points) and 18 s (1,728 k-points) on 16 vCPUs.", "r²SCAN single point (7 atoms, 875 k-points): 6 s on 16 vCPUs (AMD EPYC).", "Together these used 10 vCPU-minutes."]}}